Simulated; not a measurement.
{"formula": "Hf3MnCo2", "space_group": "P4/mmm", "property": "optical response and colour of a metal", "method": {"name": "r²SCAN", "program": "dft", "known_error": "In our tests on 21 metals, its reflectance near 633 nm missed the measured one by 4 percentage points in the median, but by 19 to 28 in copper, TiN and AuAl₂, and in an earlier test by 38 in VN."}, "notes": ["The spectrum is that of independent particles, without local fields or spin–orbit coupling. The free electrons' damping isn't calculated, but taken as 0.1 eV. The transitions between bands are smeared by 0.1 eV, and their lifetimes, which would smooth peaks and dips, are left out.", "A reflectance is a flat surface's at normal incidence, and the colour is that of its mirror reflection in daylight. They and ε are means over polarisations. The film is free-standing and has that mean ε, and the sunlight is AM1.5G. The sphere is far smaller than the wavelength, and a value for a range is a mean over photon energy. The dip is the lowest clear local minimum from 390 to 750 nm, and its place is only rough.", "These are the figures of the magnetic order that is given, and can change much with that order. The plasma energy and colour can be far off if the moments are false.", "The lowest plasmon is taken as the first energy at which ε₁ rises through zero with an ε₂ under 2, or under 5 if that zero is sharp. The strongest peak of energy loss can lie far higher. Over 8 eV ε₁ often grazes zero, so the plasmon can be many eV wide, and another zero could have counted. Its energy hasn't been tested against measurement.", "The remaining notes are on the crystal's structure and ground state.", "r²SCAN puts the magnetic metals Cr, Fe and Co too low in energy beside many of their compounds, so one that has been made can seem unstable, most of all where that element is among its competing phases.", "r²SCAN can give a metal moments that are too large, or that the real one lacks, and can choose the wrong order."], "structure": {"cell": {"a": 3.151, "c": 9.498}, "sites": [["Hf", "1a", 0, 0, 0], ["Hf", "2g", 0, 0, 0.3378], ["Mn", "1d", 0.5, 0.5, 0.5], ["Co", "2h", 0.5, 0.5, 0.1652]], "relaxed_in": "r²SCAN", "starting_structure": "a calculated one from the Alexandria database"}, "values": {"unscreened_plasma_energy_of_free_electrons_eV": 4.02, "least_unscreened_plasma_energy_over_polarisations_eV": 3.9, "polarisation_of_plasmon_and_onset": "none, as they are those of the mean ε", "lowest_plasmon_eV": 18.73, "interband_onset_eV": null, "reflectance_percent": {"450 nm": 51, "550 nm": 48, "633 nm": 46, "650 nm": 46}, "permittivity_at_633_nm": {"ε1": 11, "ε2": 17}, "dip_in_reflectance": {"wavelength_nm": 670, "reflectance_percent": 45}, "interband_ε2": {"0.5 eV": 30, "0.75 eV": 23, "1 eV": 20, "1.25 eV": 17, "1.5 eV": 19, "2 eV": 17, "3 eV": 21, "5 eV": 11}, "colour_CIELAB": {"L*": 75, "a*": 0, "b*": -4, "C*": 4}, "sunlight_absorbed_by_an_opaque_piece_percent": 49, "daylight_through_a_10_nm_film_percent": 23, "width_of_hyperbolic_range_eV": 0.0, "absorption_of_a_small_sphere_in_water_um2_per_um3": {"400 to 700 nm": 9.6, "700 to 1350 nm": 5.8}, "mean_interband_ε2_from_800_to_2500_nm": 21}, "ground_state": {"method": "r²SCAN", "program": "dft", "energy_above_hull_meV_per_atom": 47, "magnetic_order": "ferrimagnetic"}, "notes_on_the_results": {"notes": ["The free electrons' plasma energy is 4.02 eV (4.1 across c and 3.9 along c). The mean ε₁ first rises through zero at 0.96 eV, but with an ε₂ of 22 that is too damped to count as a plasmon. The lowest zero that is sharp, or has little loss, is the plasmon at 18.73 eV.", "Up to 8 eV, the mean ε₂ of the transitions between bands has a local peak of 22 at 2.8 eV. It is already over 1 at 0.3 eV, the lowest energy that is looked at, so no onset is given. A clear window, in which it stays under 1 just above the plasmon, is looked for only where the plasmon lies under 5 eV.", "At 633 nm, depending on the polarisation, it reflects 47% across c and 43% along c, a contrast of 4 points.", "The absorption of a small sphere of it in water has no strong, clear peak between 0.5 and 5 eV, but rises to 47 μm² per μm³ by 5 eV. The sphere's plasmon needs ε₁ near −3.5 and a small ε₂.", "From 0.94 eV to 1.10 eV, ε₁ is negative for one polarisation and positive for another, and that is the widest of several such stretches. But to count as hyperbolic it has to be larger in size than ε₂ in both, and no such range is 0.05 eV wide. Within that stretch it comes nearest at 0.97 eV, where ε is 1.3 + 20i across c and −1.6 + 25i along c."]}, "run_times": {"this_property": ["r²SCAN single point with independent-particle optics (6 atoms, 968 k-points, 484-point k-mesh for the optics, 125 bands, k·p interpolation between the k-points, spin-polarised): 2.4 min on 4 vCPUs (AMD EPYC)."]}}